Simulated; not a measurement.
{"formula": "InPa(BO3)2", "space_group": "C2/c", "property": "refractive index and optical absorption", "method": {"name": "r²SCAN by independent particles, moved to HSE06's gap, without excitons, local fields, phonons or spin–orbit coupling", "program": "dft", "known_error": "In our tests on 54 crystals with direct gaps over 1.2 eV, it missed the refractive index measured below the gap by 3% on average, while Abbe numbers were about a quarter too high, and absorption near the edge was often only half the measured."}, "notes": ["The onsets share the error of HSE06's gap. In our three tests on gaps that end in an empty f level, HSE06 without spin–orbit coupling lay 0 to 1.1 eV above the measured optical gap.", "The remaining notes are on the crystal's structure and ground state.", "Few compounds of Pa have been made, so a missing competing phase is likelier than usual.", "Where empty 5f levels set the gap, that in r²SCAN can be far narrower than a hybrid functional's, and we haven't tested it against measurement.", "With spin–orbit coupling a gap in r²SCAN is usually too narrow, so it needn't be nearer the real one than the gap without."], "caution": "Some of these results are doubtful; see the notes after them.", "structure": {"cell": {"a": 8.612, "b": 9.491, "c": 7.045, "beta": 110.03}, "sites": [["In", "4e", 0, 0.0981, 0.25], ["Pa", "4e", 0, 0.6004, 0.25], ["B", "8f", 0.2224, 0.3725, 0.2406], ["O", "8f", 0.069, 0.3768, 0.087], ["O", "8f", 0.1676, 0.2331, 0.7448], ["O", "8f", 0.2501, 0.4825, 0.3731]], "relaxed_in": "r²SCAN", "starting_structure": "a calculated one from the Alexandria database"}, "values": {"refractive_index_at_long_wavelengths": 2.05, "electronic_permittivity": 4.21, "refractive_index_at_589_nm": 2.14, "refractive_index_at_589_nm_by_polarisation": {"at 15° from c": 2.07, "along b": 2.14, "at 35° from a": 2.21}, "birefringence_at_long_wavelengths": 0.126, "birefringence_at_589_nm": 0.148, "abbe_number": 15, "onset_of_direct_absorption_at_1_per_μm_eV": 3.11, "onset_above_band_gap_eV": 0.08, "onset_of_direct_absorption_at_10_per_μm_eV": 3.5, "direct_absorption_at_589_nm_per_μm": 0, "efficiency_of_an_ideal_solar_cell_0.5_μm_thick_by_direct_absorption_percent": 3.4}, "ground_state": {"method": "r²SCAN", "program": "dft", "energy_above_hull_meV_per_atom": 97, "magnetic_order": "none"}, "notes_on_the_results": {"notes": ["Every transition is moved up by 1.02 eV, which makes the least direct gap 3.03 eV, as in HSE06. That is also its band gap.", "The transition across r²SCAN's least direct gap, at Γ, is weak: its Kane energy 2|p|²/m is 0.02 eV, as a mean over polarisations. That is summed over the 2 transitions within about 0.03 eV of the lowest. The first transition at that point whose mean Kane energy is 1 eV or more lies 2.39 eV higher.", "Some polarisation reaches 1 per μm at 3.08 eV, and at 3.24 eV all of them do, a spread of 0.16 eV. The first polarisation lies along b and the last at 23° from a, 90° apart.", "Up to 10 eV, the mean ε₂, smoothed by 0.1 eV, has peaks of 1.9 at 3.7 eV, 1.9 at 4.3 eV, 6.9 at 5.6 eV and 3.3 at 9.0 eV.", "Sunlight (AM1.5G) offers 1.7 mA/cm² above the band gap of 3.03 eV, of which a film 500 nm thick on a mirror, with no reflection at its front, absorbs 1.4. With only the radiative loss of a perfect absorber with that gap, a film's efficiency would be 3.4%.", "Local fields, which are strong in a molecule or a molecular ion, would lower the index most along its bonds, and can halve the birefringence. If p, d or f levels of Pa form a band edge, spin–orbit coupling mixes them, which can brighten a weak or forbidden transition, though not one that parity forbids, and can shrink the spread between polarisations. r²SCAN misplaces the f levels of Pa, so the transitions from or to them are unreliable.", "Spin–orbit coupling, which is left out, narrows the least direct gap by 0.15 eV, and may move the onsets by as much.", "The remaining notes are on the crystal's structure and ground state.", "Started from a learned potential's guess instead, DFT relaxes the crystal into another form, with space group C2/c and 14.68 Å³ per atom, which is 19 meV per atom lower, and which the energy above the hull doesn't count."]}, "run_times": {"this_property": ["HSE06 single point with band energies (20 atoms, 45 k-points, bands at 6 k-points): 3.0 min on 16 vCPUs (Intel Xeon).", "r²SCAN single point with independent-particle optics (20 atoms, 63 k-points, 151 bands, k·p interpolation between the k-points): 1.8 min on 4 vCPUs (Intel Xeon).", "r²SCAN single point with independent-particle optics (20 atoms, 63 k-points, 1 k-point for the optics, 53 empty bands): 44 s on 4 vCPUs (Intel Xeon).", "Together these used 58 vCPU-minutes."]}}